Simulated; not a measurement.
{"formula": "BaCuSF", "space_group": "P4/nmm", "property": "an insulator's band gap by Slater's half-occupation idea, a semilocal stand-in for GW", "method": {"name": "the DFT-1/2 method, starting from the crystal as relaxed in r²SCAN", "program": "VASP 6.6.1; Quantum ESPRESSO 7.5 for the free atoms' tabulated potentials", "run_in": "PBEsol-1/2", "in_general": "Ferreira, Marques and Teles's method (2008) adds to PBEsol the change in an atom's potential on losing half an electron, cut off to give the widest gap. It is self-consistent, without spin–orbit coupling. Against Tran and Blaha's measured gaps (2017), ours average 0.3 eV too wide for 32 semiconductors (at worst 1.0), and too narrow for five wide-gap oxides (0.5), seven wide-gap halides (1.0), and copper(I) oxide and halides (0.9). Quantum ESPRESSO's atomic code gives that change in the potential, and VASP the levels. Our own scripts trim the change, add it to the PAW data, choose the shells and radii, and find the band edges.", "caveats": ["The compounds of copper(I) that we compared with measurement have much Cu d at the top too. On average the gaps of three halides and an oxide came out 0.9 eV too narrow, and those of six chalcopyrites with S, Se or Te 0.3 eV.", "Its base functional and its rule for d shells were kept here partly because the alternatives overshot measured gaps further, and this crystal may have been among those compared."]}, "notes": ["In plain PBEsol, the valence top's projection on the atoms' orbitals is 63% Cu d and 35% S p. Half an electron was taken from each of Cu 3d and S 3p."], "values": {"band_gap_in_PBEsol-1/2_in_eV": 2.78, "excess_of_the_least_direct_gap_over_the_band_gap_in_PBEsol-1/2_in_eV": 0}, "structure": {"origin_choice": 2, "cell": {"a": 4.092, "c": 9.071}, "sites": [["Ba", "2c", 0.25, 0.25, 0.3209], ["Cu", "2a", 0.75, 0.25, 0], ["S", "2c", 0.25, 0.25, 0.8568], ["F", "2b", 0.75, 0.25, 0.5]], "relaxed_in": "r²SCAN", "starting_structure": "a calculated one from the Materials Project"}, "notes_on_the_results": {"notes": ["Band gap in PBEsol-1/2, by VASP, on the structure that r²SCAN gave: 2.78 eV, direct, at Γ.", "The radii were scanned on a coarser k-mesh, where plain PBEsol gives a gap of 1.51 eV. Each shell was scanned with the other kept shells corrected. With Cu 3d's potential cut off at 0.87, 1.02 and 1.20 Å, the gap is 2.72, 2.77 and 2.72 eV, against 2.07 without it, so 1.02 Å was taken. With S 3p's potential cut off at 1.57, 1.83 and 2.15 Å, the gap is 2.72, 2.77 and 2.71 eV, against 1.95 without it, so 1.83 Å was taken.", "With the correction, the projection is 65% Cu d and 33% S p at the valence top, and 37% Cu s, 24% Ba d, 20% Cu d and 15% S d at the conduction bottom. Only 37% of the bottom projects on the atoms' orbitals, so much of it lies outside their spheres, which those shares don't show. The compounds of copper(I) that we compared with measurement have much Cu d at the top too. On average the gaps of three halides and an oxide came out 0.9 eV too narrow, and those of six chalcopyrites with S, Se or Te 0.3 eV.", "Band gap in r²SCAN itself, by our DFT code in the ground state: 1.86 eV, direct, at Γ."]}, "run_times": {"this_calculation": ["VASP, PBEsol-1/2 ground state and band-edge search, with the coarser runs that choose the correction (8 atoms, 64 k-points): 2.8 min on 16 vCPUs (AMD EPYC)."]}}